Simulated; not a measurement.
{"formula": "Ir2S3", "space_group": "Pbcn", "property": "refractive index and optical absorption", "method": {"name": "r²SCAN by independent particles, moved to HSE06's gap, without excitons, local fields, phonons or spin–orbit coupling", "program": "dft", "known_error": "In our tests on 54 crystals with direct gaps over 1.2 eV, it missed the refractive index measured below the gap by 3% on average, while Abbe numbers were about a quarter too high, and absorption near the edge was often only half the measured."}, "notes": ["If p, d or f levels of Ir form a band edge, spin–orbit coupling mixes them, which can brighten a weak or forbidden transition, though not one that parity forbids, and can shrink the spread between polarisations.", "The onsets share the error of HSE06's gap. In our tests on nine compounds of Pd, Pt or Ir without moments, none an oxide, fluoride or chloride, HSE06 missed the measured gap by 0.3 eV on average, either way."], "caution": "Some of these results are doubtful; see the notes after them.", "structure": {"cell": {"a": 8.502, "b": 6.027, "c": 6.167}, "sites": [["Ir", "8d", 0.1078, 0.2493, 0.0297], ["S", "4c", 0, 0.5452, 0.25], ["S", "8d", 0.1502, 0.1093, 0.391]], "relaxed_in": "r²SCAN", "starting_structure": "a calculated one from the Materials Project"}, "values": {"refractive_index_at_long_wavelengths": 3.77, "electronic_permittivity": 14.2, "refractive_index_at_589_nm": 4.7, "refractive_index_at_589_nm_by_polarisation": {"along a": 4.35, "along b": 4.75, "along c": 4.98}, "birefringence_at_long_wavelengths": 0.177, "birefringence_at_589_nm": 0.621, "abbe_number": null, "onset_of_direct_absorption_at_1_per_μm_eV": 2.07, "onset_above_band_gap_eV": 0.29, "onset_of_direct_absorption_at_10_per_μm_eV": 2.38, "direct_absorption_at_589_nm_per_μm": 2.0, "efficiency_of_an_ideal_solar_cell_0.5_μm_thick_by_direct_absorption_percent": 19.0}, "ground_state": {"method": "r²SCAN", "program": "dft", "energy_above_hull_meV_per_atom": 0, "magnetic_order": "none"}, "notes_on_the_results": {"notes": ["Every transition is moved up by 0.69 eV, which makes the least direct gap 1.82 eV, as in HSE06. The band gap in HSE06 is 1.78 eV, and without phonons nothing is absorbed between the two.", "The transition across r²SCAN's least direct gap, at Γ, is forbidden or nearly so: its Kane energy 2|p|²/m is under 0.01 eV. The first transition at that point whose mean Kane energy is 1 eV or more lies 0.63 eV higher.", "Some polarisation reaches 1 per μm at 2.02 eV, and at 2.26 eV all of them do, a spread of 0.24 eV. By axis, it is first reached at 2.26 eV along a, 2.02 eV along b and 2.08 eV along c.", "Up to 9 eV, the mean ε₂, smoothed, has a peak of 19 at 3.5 eV.", "Light of 589 nm lies above the direct gap, so the index there is the real part of a complex one, which we haven't tested and which can change fast with the wavelength. The mean index rises by 0.8348 from 656 to 486 nm, for an Abbe number of 4.4, which doesn't count, since the crystal absorbs at or near those wavelengths.", "Sunlight (AM1.5G) offers 20.2 mA/cm² above the band gap of 1.78 eV, of which a film 500 nm thick on a mirror, with no reflection at its front, absorbs 14.0. With only the radiative loss of a perfect absorber with that gap, a film's efficiency would be 19.0%.", "Spin–orbit coupling, which is left out, narrows the least direct gap by 0.08 eV, and may move the onsets by as much.", "The remaining notes are on the crystal's structure and ground state.", "At its size, the gap in r²SCAN is typically 20 to 40% too narrow, by our tests, and can be under half the real one."]}, "run_times": {"this_property": ["HSE06 single point with band energies (20 atoms, 64 k-points, bands at 3 k-points): 51 s on 16 vCPUs (AMD EPYC).", "r²SCAN single point with independent-particle optics, 2 runs (20 atoms, 72 k-points): 20 s (1 k-point for the optics, 67 empty bands) and 11 min (106 empty bands) on 4 vCPUs (AMD EPYC).", "Together these used 60 vCPU-minutes."]}}